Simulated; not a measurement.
{"formula": "MgSiF6", "space_group": "R-3", "property": "band gap", "method": {"name": "HSE06, without phonons or spin–orbit coupling, but for the values that name the coupling", "program": "dft"}, "structure": {"cell": {"a": 4.945, "c": 12.714}, "sites": [["Mg", "3a", 0, 0, 0], ["Si", "3b", 0, 0, 0.5], ["F", "18f", 0.0287, 0.4235, 0.2434]], "relaxed_in": "r²SCAN", "starting_structure": "a calculated one, made by putting other elements into a structure from the Materials Project or the Crystallography Open Database and relaxing it with the learned potential PET-OMat"}, "values": {"band_gap_eV": 10.41, "gap_type": "direct", "valence_top_at": "Γ", "conduction_bottom_at": "Γ", "least_direct_gap_eV": 10.41, "band_gap_with_spin_orbit_eV": 10.4}, "ground_state": {"method": "r²SCAN", "program": "dft", "energy_above_hull_meV_per_atom": 0, "band_gap_eV": 8.95, "magnetic_order": "none"}, "notes_on_the_results": {"notes": ["The gap with spin–orbit coupling is HSE06's, less the 0.01 eV that the coupling takes from the gap in r²SCAN on this structure."], "on_the_method": {"known_error": "In our tests on 19 halides to which it gave over 6 eV, HSE06 was 2 eV narrower than the measured gap on average."}}, "run_times": {"this_property": ["HSE06 single point with band energies (8 atoms, 4×4×4 k-mesh, bands at 1 k-point): 7 s on 16 vCPUs (AMD EPYC).", "r²SCAN+SOC single point with band energies (8 atoms, 100 k-points, with a search for the band edges over many further k-points): 4 s on 16 vCPUs (AMD EPYC).", "Together these used 2.9 vCPU-minutes.", "Of these, the runs added for a study of the band edges with spin–orbit coupling (methods run: r²SCAN+SOC) used 64 vCPU-seconds.", "A calculation may also rest on runs that weren't added for it."]}}